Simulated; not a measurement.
{"formula": "Li3Y2NpSe6", "space_group": "C2/m", "property": "Bader charges", "method": {"name": "r²SCAN, with Bader's analysis of the density", "program": "our DFT code", "known_error": "In our tests on over 100 crystals, our DFT code's and VASP's mean charges of an element differed by 0.01 e in the median, and by about 0.3 e at most, in perchlorates, where our DFT code's match a calculation with all the electrons."}, "notes": ["A Bader charge is not an oxidation state: in a salt it's usually smaller, and in an alloy it also counts how the atoms share the space.", "Our own script averages the atoms' charges, and gives any maximum of the density on a bond between two like atoms of a non-metal or metalloid to those atoms.", "The values leave out spin–orbit coupling.", "The remaining notes are on the crystal's structure and ground state.", "A partly filled 5f shell has several states in r²SCAN, and a calculation can end in one that is up to 0.1 eV per atom above the lowest, with another gap and another ranking of the magnetic orders.", "The ground state's moments on neptunium are the spins alone, without the orbital moments that spin–orbit coupling brings. The real moments on neptunium, and their order, may be quite different, or they may vanish.", "r²SCAN puts the filled 5f levels of neptunium too high and the empty ones too low, so the real gap may be much wider than r²SCAN's.", "With spin–orbit coupling a gap in r²SCAN is usually too narrow, so it needn't be nearer the real one than the gap without.", "r²SCAN can choose the wrong magnetic order, or give one to a crystal that really has none."], "caution": "The crystal's structure or ground state is in some doubt; see the notes after the results.", "values": {"mean_charges_e": {"Li": 0.91, "Y": 1.96, "Np": 1.79, "Se": -1.41}, "mean_basin_volumes_Å3": {"Li": 4.2, "Y": 15.1, "Np": 21.6, "Se": 36.7}}, "structure": {"cell": {"a": 7.118, "b": 12.334, "c": 6.904, "beta": 110.07}, "sites": [["Li", "2a", 0, 0, 0], ["Li", "4g", 0, 0.3304, 0], ["Y", "4h", 0, 0.1664, 0.5], ["Np", "2d", 0, 0.5, 0.5], ["Se", "4i", 0.2441, 0, 0.7537], ["Se", "8j", 0.2457, 0.1702, 0.2473]], "relaxed_in": "r²SCAN", "starting_structure": "a calculated one from the Alexandria database"}, "ground_state": {"method": "r²SCAN", "program": "our DFT code", "energy_above_hull_meV_per_atom": 7, "magnetic_order": "ferromagnetic", "kind_of_order_is_decided_in_this_method": false}, "notes_on_the_results": {"notes": ["The remaining notes are on the crystal's structure and ground state.", "The magnetic order is undecided, since the lowest states are too close to rank with confidence.", "The gap depends on the order: in r²SCAN and on the same k-points, another state, with opposed spins and no net moment, has a gap that is 0.11 eV wider.", "The magnetic order is in doubt, since the runs that ranked the orders may have filled the orbitals differently."]}, "run_times": {"this_property": ["Our DFT code, r²SCAN single point with Bader charges (12 atoms, 162 k-points, spin-polarised): 57 s on 16 vCPUs (Intel Xeon)."]}}